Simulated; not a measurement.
{"formula": "Ti3Mn2Ga6", "space_group": "Pmmn", "property": "electric field gradients and quadrupole couplings", "method": {"name": "r²SCAN", "program": "dft", "known_error": "In our tests on 74 crystals, none a known magnet or with a U, 83 quadrupole couplings lay typically 10% from the measured ones, but small ones can be far off, and in four salts with nearly degenerate d orbitals Fe's Mössbauer splittings were mostly 1.6 to 3 times too large."}, "notes": ["The gradients are for atoms at rest. Vzz is the tensor's principal value of largest size. A coupling is the size of eQVzz/h, for the isotope's tabulated quadrupole moment Q (Stone, IAEA, INDC(NDS)-0833, 2021). A site's number counts its element's sites in the structure's order.", "The remaining notes are on the crystal's structure and ground state.", "A non-collinear magnetic order, of which none was calculated, may be lower.", "r²SCAN can give a metal moments that are too large, or that the real one lacks, and can choose the wrong order."], "caution": "Some of these results are doubtful; see the notes after them.", "structure": {"origin_choice": 2, "cell": {"a": 5.28, "b": 8.479, "c": 7.513}, "sites": [["Ti", "2a", 0.25, 0.25, 0.2167], ["Ti", "4e", 0.25, 0.5254, 0.6479], ["Mn", "4c", 0, 0, 0], ["Ga", "2a", 0.25, 0.25, 0.8626], ["Ga", "2b", 0.25, 0.75, 0.9106], ["Ga", "4e", 0.25, 0.5517, 0.2813], ["Ga", "4f", 0.0082, 0.25, 0.5301]], "relaxed_in": "r²SCAN", "starting_structure": "a guess, made by putting other elements into another crystal's structure, and relaxing or resizing it with learned potentials"}, "values": {"sites": {"Ti1": {"Vzz_1e21_V_per_m2": 1.59, "asymmetry": 0.1, "isotope": "49Ti", "quadrupole_coupling_size_MHz": 9.48, "highest_NQR_line_MHz": 2.03}, "Ti2": {"Vzz_1e21_V_per_m2": 2.45, "asymmetry": 0.17, "isotope": "49Ti", "quadrupole_coupling_size_MHz": 14.6, "highest_NQR_line_MHz": 3.12}, "Mn": {"Vzz_1e21_V_per_m2": 4.17, "asymmetry": 0.04, "isotope": "55Mn", "quadrupole_coupling_size_MHz": 33.3, "highest_NQR_line_MHz": 9.98}, "Ga1": {"Vzz_1e21_V_per_m2": 10.6, "asymmetry": 0.57, "Vzz_axis": "along a", "isotope": "69Ga", "quadrupole_coupling_size_MHz": 43.8, "highest_NQR_line_MHz": 23.1}, "Ga2": {"Vzz_1e21_V_per_m2": 9.26, "asymmetry": 0.55, "Vzz_axis": "along c", "isotope": "69Ga", "quadrupole_coupling_size_MHz": 38.3, "highest_NQR_line_MHz": 20.1}, "Ga3": {"Vzz_1e21_V_per_m2": 8.91, "asymmetry": 0.33, "isotope": "69Ga", "quadrupole_coupling_size_MHz": 36.8, "highest_NQR_line_MHz": 18.7}, "Ga4": {"Vzz_1e21_V_per_m2": -4.2, "asymmetry": 0.39, "Vzz_axis": "along b", "isotope": "69Ga", "quadrupole_coupling_size_MHz": 17.4, "highest_NQR_line_MHz": 8.9}}}, "ground_state": {"method": "r²SCAN", "program": "dft", "energy_above_hull_meV_per_atom": 7, "magnetic_order": "antiferromagnetic"}, "notes_on_the_results": {"notes": ["By Löwdin's projections, Ga1's p orbital along the axis of Vzz holds 0.62 electrons, and the two across it 0.88 each on average; Ga2's p orbital along the axis of Vzz holds 0.71 electrons, and the two across it 0.95 each on average; Ga3's p orbital along the axis of Vzz holds 0.68 electrons, and the two across it 0.88 each on average. These counts move charge from anions to cations, so they compare only between sites with like neighbours, and to about 0.03 electron. In our tests such counts followed large changes of a gradient, but not always those of about 10%.", "At Ti1, Ti2 and Mn, a coarser mesh of k-points may change the gradient by up to a quarter, or by 0.04 × 10²¹ V/m² where it is small.", "The gradients are those of the magnetic state, whose order, uneven filling of the orbitals or slight distortion can give a site a gradient or an asymmetry that the structure's symmetry forbids. Where it makes a site's atoms differ, the largest is given. Vzz runs from +10.3 to +10.6 at Ga1, from +8.55 to +9.26 at Ga2, from +8.29 to +8.91 at Ga3, from −4.20 to −4.00 at Ga4, from −1.32 to +1.59 at Ti1 and from +2.24 to +2.45 at Ti2. An NQR line leaves out the hyperfine field of that order, which would split it.", "The remaining notes are on the crystal's structure and ground state.", "In its magnetic order, a distortion shifts atoms by up to 0.06 Å, which is averaged out in the structure that is given."]}, "run_times": {"this_property": ["r²SCAN single point with electric field gradients, 2 runs (44 atoms, spin-polarised): 3.8 min (72 k-points) and 3.9 min (160 k-points) on 16 vCPUs (AMD EPYC).", "r²SCAN single point (44 atoms, 144 k-points, spin-polarised): 4.8 min on 16 vCPUs (AMD EPYC).", "Together these used 3.3 vCPU-hours."]}}